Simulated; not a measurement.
{"formula": "CeZr2GeO8", "space_group": "I-42m", "property": "relaxed structure and formation energy", "method": {"name": "r²SCAN", "program": "dft", "known_error": "On oxides and halides in our tests, it missed measured formation enthalpies by 0.07 eV per atom and volumes by 1% on average. Its competing phases and elements may have used any of our builds. Put on one zero, their energies agreed within 0.13 meV per atom in nine of ten, but about one magnetic run in fifty ended in another state."}, "notes": ["A learned potential took the relaxation's first steps, and DFT finished it. No distortion of lower symmetry was looked for, except any that an order of spins or orbitals brings, so the crystal may be unstable against one.", "The hull is built from a list of measured and predicted phases of these elements, in the same method. Most of those were relaxed by a learned potential and then loosely by DFT, which in a few left the potential's cell as it was.", "In our tests the cohesive energies of 22 transition metals missed by 0.4 eV per atom on average, and a compound carries its elements' errors in proportion.", "A label such as O1 counts that element's sites, in the structure's order.", "The formation energy is relative to fcc Ce, ω-Zr (lower in r²SCAN than its usual form), diamond Ge and O₂ molecules.", "Our list of phases has no other structure of this formula, so none was compared.", "The gap in r²SCAN is typically 20 to 30% too narrow, by our tests."], "values": {"formation_energy_eV_per_atom": -3.227, "energy_above_hull_meV_per_atom": 38, "cohesive_energy_eV_per_atom": 6.72, "band_gap_eV": 2.09, "gap_is_direct": false, "least_direct_gap_eV": 2.11, "density_g_per_cm3": 6.15, "volume_Å3_per_atom": 11.78, "magnetic_order": "none", "dimensions_of_bonding": 3, "is_polar": false, "nearest_neighbours_Å": {"Ge–O": 1.78, "Zr–O": 2.05, "Ce–O": 2.33}, "neighbours": {"Ce": "8 O (4 at 2.33 and 4 at 2.34 Å) [CeO₈ triangular dodecahedron]", "Zr": "8 O (4 at 2.05 and 4 at 2.53 Å)", "Ge": "4 O at 1.78 Å [GeO₄ tetrahedron]", "O1": "2 Zr at 2.05 Å (124° apart) and 1 Ce at 2.33 Å", "O2": "1 Ge at 1.78 Å, 1 Ce at 2.34 Å and 2 Zr at 2.53 Å"}, "shortest_distances_of_other_pairs_Å": {"Ce–Ge": 3.61, "Zr–Zr": 3.61, "Ce–Zr": 3.73, "Zr–Ge": 3.73}, "lowest_mixture_of_other_formulas": [{"formula": "ZrGeO4", "space_group": "I4_1/a", "share_of_atoms": 0.5, "formation_energy_eV_per_atom": -2.801, "structure_is_from": "the Materials Project"}, {"formula": "CeO2", "space_group": "Fm-3m", "share_of_atoms": 0.25, "formation_energy_eV_per_atom": -3.718, "structure_is_from": "the Materials Project"}, {"formula": "ZrO2", "space_group": "P2_1/c", "share_of_atoms": 0.25, "formation_energy_eV_per_atom": -3.742, "structure_is_from": "the Materials Project"}], "energy_above_that_mixture_meV_per_atom": 38}, "structure": {"cell": {"a": 5.098, "c": 10.876}, "sites": [["Ce", "2a", 0, 0, 0], ["Zr", "4d", 0, 0.5, 0.25], ["Ge", "2b", 0, 0, 0.5], ["O", "8i", 0.204, 0.204, 0.1664], ["O", "8i", 0.2057, 0.2057, 0.4099]], "relaxed_in": "r²SCAN", "before_relaxation": {"source": "a calculated one, made by putting other elements into a structure from the Materials Project or the Crystallography Open Database and relaxing it with the learned potential PET-OMat", "space_group": "I-42m", "cell": {"a": 5.135, "c": 10.98}, "sites": [["Ce", "2a", 0, 0, 0], ["Zr", "4d", 0, 0.5, 0.25], ["Ge", "2b", 0, 0, 0.5], ["O", "8i", 0.2042, 0.2042, 0.1672], ["O", "8i", 0.2073, 0.2073, 0.4105]]}}, "notes_on_the_results": {"notes": ["Through its 8 O, Ce shares edges with 8 Zr, and corners with 4 Ge. Through its 8 O, Zr shares edges with 4 Ce and 4 Zr, and corners with 4 Ge. Through its 4 O, Ge shares corners with 4 Ce and 8 Zr.", "No moments survive from a start with parallel spins.", "The band gap is indirect, from a point near k = (0.53, 0, 0) to a point near k = (0.37, 0.37, 0). The least direct gap lies at a point near k = (0.53, 0, 0). Here k is in the reciprocal axes of the conventional cell."]}, "run_times": {"relaxation_and_ground_state": ["r²SCAN single point, 2 runs (12 atoms): 18 s (75 k-points, spin-polarised) and 19 s (256 k-points) on 4 vCPUs (Intel Xeon).", "r²SCAN relaxation (12 atoms, 75 k-points, 6 steps): 17 s on 4 vCPUs (Intel Xeon).", "r²SCAN single point with band energies, 3 runs (12 atoms, 75 k-points): from 8 s (bands at 23 k-points) to 18 s (bands at 57 k-points) on 4 vCPUs (Intel Xeon), summing to 39 s.", "Together these used 6.2 vCPU-minutes."]}}